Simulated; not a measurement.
{"material": "amorphous La₀.₅Ta₀.₅O₁.₂₂N₀.₅₂ on 3C-SiC", "family": "amorphous insulators on silicon, germanium and other cubic channels", "design": {"channel": "3C-SiC", "host": "Ta", "guest": "La", "share": 0.5, "nitrogen": 0.3}, "what": "one periodic stack of amorphous La₀.₅Ta₀.₅O₁.₂₂N₀.₅₂ and 3C-SiC(001), with two interfaces", "formula": "La14Ta14C60N20O46Si70", "method": "A stack is periodic, with two abrupt interfaces on 3C-SiC(001), and has no native oxide, interlayer, hydrogen or fixed charge. Both of the channel's faces end in Si. The insulator has just enough extra anions to take the electrons of the faces' cut bonds. The insulator was melted and quenched between the faces by the learned potential PET-MAD, with every mass set to 25 u, under restraints that keep the channel whole, its back bonds free of anions, the anions apart and the film unpolarised. Then r²SCAN relaxed it for up to about eight steps at one k-point, with the channel's inner planes held, and lined up the two sides by the potentials at their atoms. The insulator's edges are medians over 6 cells of the glass alone, which PET-MAD quenched and r²SCAN relaxed. They are from PBE0 with 1/ε∞ of exact exchange, in one snapshot of PET-MAD's zero-point and 300 K vibrations. The channel's edges are HSE06's at r²SCAN's lattice, with the valence edge raised as spin–orbit coupling raises r²SCAN's. The code is our DFT code, but for the channel's lattice and spin–orbit shift and the glass's ε∞, which are VASP's.", "check_against_measurements": {"summary": "This method failed its check, against internal photoemission from one group on 12 channels and photoemission from seven groups on silicon. Between channels, a change in the insulator's conduction edge over the channel's valence edge was 0.68 eV off (root mean square), where 0.5 was allowed and predicting no change gives 0.70. A change of insulator was 0.69 eV off for electrons, against 0.64, and 0.87 for holes, against 0.92. Without silica, both were about twice as far off as predicting no change. Against internal photoemission, the conduction edges of insulators other than silica lay 0.5 eV too low on silicon, on average, and 0.5 eV too high on germanium. Barriers for holes were 0.7 eV too high on average, and Al₂O₃'s and HfO₂'s on silicon 0.9 to 2.3 eV too high. Nine of the alloy channels weren't compared, SiGe among them. The channel's gap, which the barrier for electrons subtracts, is unchecked, as are the density, the permittivity and the bonds.", "properties": {}}, "caveats": ["The potential feels no long-range field, and it sets where the ions near the interface end up, and so the interface's dipole. Melting eight pairs again in r²SCAN moved their mean barriers by up to 0.7 eV, and the standard errors leave that out.", "A stack has a gap if r²SCAN gives it over 0.3 eV at its one k-point. The others are averaged in, and the mean is unsound if they are the majority.", "By our own rule, a cell is partly crystallised if its cations' strongest Bragg peak is over half a perfect crystal's. Glassy ones have 0.15 to 0.4 of it, and some lie between.", "The hybrid's gaps of these glasses can miss those of real films by about 2 eV either way. Silica's is 9.9 eV against a measured 8.9 (Afanas'ev and Stesmans, 2000)."], "this_stack": {"electron_barrier_ev": 1.086, "hole_barrier_ev": 0.95, "r2scan_gap_at_one_k_point_ev": 2.23}, "mean_of_all_stacks": {"electron_barrier_ev": 1.089, "hole_barrier_ev": 0.935, "percent_with_a_gap": 100.0}, "partly_crystallised": false, "strongest_bragg_peak_of_the_cations": 0.389, "mean_atom_of_the_channel_faces": {"bonds_to_insulator_anions": 2.0, "bonds_to_insulator_cations": 0.0, "bonds_along_the_face": 0.0, "share_with_under_four_bonds": 0.0}, "largest_force_left_ev_angstrom": 0.065, "quench_ps": 13.8, "structure_from_learned_potential": {"lattice_angstrom": [[8.708, 4.354, 0.0], [-4.354, 8.708, 0.0], [0.0, 0.0, 29.675]], "sites_fractional": [["Si", 0.9641, 0.9911, 0.4426], ["Si", 0.3382, 0.1015, 0.4465], ["Si", 0.2045, 0.403, 0.4399], ["Si", 0.5012, 0.5026, 0.4412], ["Si", 0.3904, 0.7978, 0.4397], ["Si", 0.6809, 0.8928, 0.437], ["Si", 0.6184, 0.2064, 0.4349], ["Si", 0.9059, 0.3011, 0.4386], ["Si", 0.7924, 0.5951, 0.4404], ["Si", 0.0911, 0.6966, 0.4396], ["C", 0.256, 0.2448, 0.4079], ["C", 0.3495, 0.9526, 0.4055], ["C", 0.446, 0.6497, 0.4038], ["C", 0.5524, 0.3539, 0.4024], ["C", 0.6494, 0.0491, 0.4014], ["C", 0.7433, 0.7454, 0.403], ["C", 0.8518, 0.4488, 0.4032], ["C", 0.9471, 0.1463, 0.4045], ["C", 0.0417, 0.8508, 0.4055], ["C", 0.1477, 0.5485, 0.4034], ["Si", 0.1027, 0.1961, 0.3688], ["Si", 0.1959, 0.9027, 0.3685], ["Si", 0.2983, 0.5995, 0.3668], ["Si", 0.4014, 0.2996, 0.3673], ["Si", 0.4976, 1.0, 0.3659], ["Si", 0.5959, 0.6977, 0.3664], ["Si", 0.7015, 0.4017, 0.3661], ["Si", 0.8003, 0.0992, 0.3656], ["Si", 0.8954, 0.7983, 0.3669], ["Si", 0.9996, 0.4994, 0.3663], ["C", 0.15, 0.05, 0.3301], ["C", 0.45, 0.15, 0.3301], ["C", 0.35, 0.45, 0.3301], ["C", 0.65, 0.55, 0.3301], ["C", 0.55, 0.85, 0.3301], ["C", 0.85, 0.95, 0.3301], ["C", 0.75, 0.25, 0.3301], ["C", 0.05, 0.35, 0.3301], ["C", 0.95, 0.65, 0.3301], ["C", 0.25, 0.75, 0.3301], ["Si", 0.0, 0.0, 0.2935], ["Si", 0.3, 0.1, 0.2935], ["Si", 0.2, 0.4, 0.2935], ["Si", 0.5, 0.5, 0.2935], ["Si", 0.4, 0.8, 0.2935], ["Si", 0.7, 0.9, 0.2935], ["Si", 0.6, 0.2, 0.2935], ["Si", 0.9, 0.3, 0.2935], ["Si", 0.8, 0.6, 0.2935], ["Si", 0.1, 0.7, 0.2935], ["C", 0.25, 0.25, 0.2568], ["C", 0.35, 0.95, 0.2568], ["C", 0.45, 0.65, 0.2568], ["C", 0.55, 0.35, 0.2568], ["C", 0.65, 0.05, 0.2568], ["C", 0.75, 0.75, 0.2568], ["C", 0.85, 0.45, 0.2568], ["C", 0.95, 0.15, 0.2568], ["C", 0.05, 0.85, 0.2568], ["C", 0.15, 0.55, 0.2568], ["Si", 0.1, 0.2, 0.2201], ["Si", 0.2, 0.9, 0.2201], ["Si", 0.3, 0.6, 0.2201], ["Si", 0.4, 0.3, 0.2201], ["Si", 0.5, 1.0, 0.2201], ["Si", 0.6, 0.7, 0.2201], ["Si", 0.7, 0.4, 0.2201], ["Si", 0.8, 0.1, 0.2201], ["Si", 0.9, 0.8, 0.2201], ["Si", 1.0, 0.5, 0.2201], ["C", 0.15, 0.05, 0.1834], ["C", 0.45, 0.15, 0.1834], ["C", 0.35, 0.45, 0.1834], ["C", 0.65, 0.55, 0.1834], ["C", 0.55, 0.85, 0.1834], ["C", 0.85, 0.95, 0.1834], ["C", 0.75, 0.25, 0.1834], ["C", 0.05, 0.35, 0.1834], ["C", 0.95, 0.65, 0.1834], ["C", 0.25, 0.75, 0.1834], ["Si", 0.0, 0.0, 0.1467], ["Si", 0.3, 0.1, 0.1467], ["Si", 0.2, 0.4, 0.1467], ["Si", 0.5, 0.5, 0.1467], ["Si", 0.4, 0.8, 0.1467], ["Si", 0.7, 0.9, 0.1467], ["Si", 0.6, 0.2, 0.1467], ["Si", 0.9, 0.3, 0.1467], ["Si", 0.8, 0.6, 0.1467], ["Si", 0.1, 0.7, 0.1467], ["C", 0.25, 0.25, 0.11], ["C", 0.35, 0.95, 0.11], ["C", 0.45, 0.65, 0.11], ["C", 0.55, 0.35, 0.11], ["C", 0.65, 0.05, 0.11], ["C", 0.75, 0.75, 0.11], ["C", 0.85, 0.45, 0.11], ["C", 0.95, 0.15, 0.11], ["C", 0.05, 0.85, 0.11], ["C", 0.15, 0.55, 0.11], ["Si", 0.0987, 0.2015, 0.0737], ["Si", 0.1998, 0.901, 0.0737], ["Si", 0.3007, 0.5995, 0.0732], ["Si", 0.4012, 0.2997, 0.0734], ["Si", 0.5, 0.0009, 0.0728], ["Si", 0.5994, 0.6995, 0.0729], ["Si", 0.6992, 0.4005, 0.0728], ["Si", 0.7984, 0.1027, 0.073], ["Si", 0.8996, 0.8013, 0.0734], ["Si", 0.9994, 0.5013, 0.0737], ["C", 0.1492, 0.0501, 0.0362], ["C", 0.4511, 0.1508, 0.0356], ["C", 0.3514, 0.4487, 0.037], ["C", 0.6497, 0.5512, 0.0362], ["C", 0.5489, 0.8503, 0.0353], ["C", 0.8489, 0.9519, 0.0357], ["C", 0.7481, 0.2504, 0.0354], ["C", 0.0474, 0.3511, 0.0371], ["C", 0.9498, 0.6529, 0.0364], ["C", 0.2496, 0.7539, 0.0362], ["Si", 0.9967, 0.0069, 0.001], ["Si", 0.2996, 0.1046, 0.0009], ["Si", 0.1988, 0.3988, 0.0024], ["Si", 0.503, 0.4928, 0.999], ["Si", 0.3993, 0.8, 0.9992], ["Si", 0.699, 0.9012, 0.9994], ["Si", 0.5983, 0.2049, 0.9966], ["Si", 0.895, 0.3107, 0.0], ["Si", 0.801, 0.5989, 0.9999], ["Si", 0.1007, 0.6978, 0.0012], ["O", 0.4322, 0.5403, 0.8738], ["O", 0.4887, 0.165, 0.4668], ["La", 0.0049, 0.2347, 0.8879], ["O", 0.0724, 0.6957, 0.7523], ["Ta", 0.8734, 0.1601, 0.7568], ["O", 0.0028, 0.7786, 0.8391], ["Ta", 0.7656, 0.0096, 0.6436], ["O", 0.223, 0.3113, 0.6371], ["O", 0.8339, 0.3467, 0.7339], ["N", 0.6813, 0.1452, 0.7704], ["O", 0.2259, 0.4115, 0.9012], ["N", 0.3464, 0.9548, 0.9682], ["La", 0.1258, 0.95, 0.7856], ["O", 0.6328, 0.593, 0.8137], ["La", 0.4576, 0.9506, 0.5814], ["N", 0.2393, 0.7471, 0.4713], ["O", 0.6824, 0.9048, 0.6898], ["N", 0.1535, 0.0461, 0.5795], ["Ta", 0.1687, 0.502, 0.6288], ["N", 0.2947, 0.797, 0.5578], ["O", 0.0001, 0.798, 0.544], ["Ta", 0.0264, 0.8634, 0.8948], ["O", 0.9025, 0.1497, 0.6494], ["La", 0.6623, 0.0804, 0.8522], ["O", 0.7581, 0.2528, 0.466], ["O", 0.9435, 0.6448, 0.465], ["Ta", 0.5217, 0.6069, 0.6622], ["La", 0.1216, 0.0352, 0.6598], ["O", 0.7777, 0.4739, 0.5792], ["N", 0.2402, 0.3196, 0.8186], ["N", 0.0926, 0.1856, 0.7319], ["Ta", 0.4943, 0.7205, 0.8225], ["O", 0.7508, 0.7513, 0.9738], ["N", 0.4028, 0.1343, 0.8866], ["O", 0.7704, 0.2392, 0.8923], ["O", 0.4624, 0.6292, 0.7266], ["Ta", 0.4343, 0.2474, 0.638], ["N", 0.6509, 0.5412, 0.4705], ["O", 0.2921, 0.0533, 0.4973], ["N", 0.3451, 0.457, 0.4735], ["N", 0.1463, 0.0077, 0.8783], ["O", 0.3147, 0.7012, 0.7956], ["O", 0.9538, 0.1558, 0.9735], ["La", 0.7064, 0.4553, 0.8959], ["Ta", 0.3028, 0.6196, 0.529], ["N", 0.9921, 0.5498, 0.6455], ["O", 0.6494, 0.0485, 0.9731], ["O", 0.3708, 0.0546, 0.6532], ["O", 0.2423, 0.2492, 0.9759], ["O", 0.0423, 0.8541, 0.9708], ["La", 0.8077, 0.3798, 0.6513], ["O", 0.7026, 0.5837, 0.687], ["La", 0.8364, 0.7067, 0.5828], ["Ta", 0.2619, 0.666, 0.7289], ["O", 0.624, 0.1587, 0.6512], ["N", 0.1576, 0.5509, 0.973], ["N", 0.5504, 0.3523, 0.9663], ["O", 0.7117, 0.952, 0.5871], ["N", 0.5262, 0.4299, 0.6363], ["O", 0.8162, 0.9391, 0.4657], ["O", 0.3209, 0.0865, 0.7766], ["La", 0.096, 0.5505, 0.8218], ["O", 0.4766, 0.5798, 0.5473], ["O", 0.9385, 0.1385, 0.8155], ["La", 0.2094, 0.2475, 0.5437], ["N", 0.8483, 0.4546, 0.9687], ["N", 0.4346, 0.2155, 0.5762], ["O", 0.2195, 0.4728, 0.7427], ["O", 0.2543, 0.8599, 0.7167], ["O", 0.931, 0.4481, 0.8582], ["O", 0.5374, 0.8508, 0.4661], ["Ta", 0.2519, 0.2665, 0.7536], ["N", 0.178, 0.5072, 0.5645], ["O", 0.5653, 0.8615, 0.7897], ["La", 0.6119, 0.3892, 0.7619], ["O", 0.8653, 0.9628, 0.8973], ["O", 0.5531, 0.3216, 0.8365], ["Ta", 0.2997, 0.5918, 0.9236], ["La", 0.4963, 0.0153, 0.7279], ["O", 0.9234, 0.9711, 0.7381], ["O", 0.0542, 0.3462, 0.4669], ["La", 0.6042, 0.3888, 0.5394], ["O", 0.0464, 0.0338, 0.4868], ["O", 0.421, 0.2695, 0.7164], ["O", 0.5515, 0.743, 0.6211], ["O", 0.4798, 0.8446, 0.8744], ["O", 0.2935, 0.6236, 0.6618], ["N", 0.4425, 0.6465, 0.9691], ["La", 0.8646, 0.7464, 0.7131], ["Ta", 0.3347, 0.9581, 0.9015], ["N", 0.2155, 0.7487, 0.9026], ["Ta", 0.1467, 0.9157, 0.5328], ["Ta", 0.3727, 0.3235, 0.8643], ["O", 0.9153, 0.868, 0.6457]]}, "structure_after_r2scan": {"lattice_angstrom": [[8.708, 4.354, 0.0], [-4.354, 8.708, 0.0], [0.0, 0.0, 29.675]], "sites_fractional": [["Si", 0.9672, 0.9884, 0.4431], ["Si", 0.3387, 0.1066, 0.4442], ["Si", 0.2043, 0.4041, 0.4402], ["Si", 0.5031, 0.5023, 0.4415], ["Si", 0.3926, 0.7991, 0.4392], ["Si", 0.6832, 0.8937, 0.4365], ["Si", 0.62, 0.2063, 0.4347], ["Si", 0.9082, 0.3009, 0.4384], ["Si", 0.7952, 0.5963, 0.4401], ["Si", 0.0941, 0.6981, 0.4399], ["C", 0.257, 0.2474, 0.4072], ["C", 0.3505, 0.9541, 0.4049], ["C", 0.4476, 0.6497, 0.4038], ["C", 0.5537, 0.3541, 0.4024], ["C", 0.6508, 0.0496, 0.4011], ["C", 0.745, 0.7458, 0.4027], ["C", 0.8532, 0.4489, 0.4032], ["C", 0.9494, 0.1455, 0.405], ["C", 0.0432, 0.8505, 0.4051], ["C", 0.1486, 0.5493, 0.4035], ["Si", 0.1032, 0.1967, 0.3688], ["Si", 0.1966, 0.9027, 0.3685], ["Si", 0.2991, 0.5997, 0.3671], ["Si", 0.4025, 0.3005, 0.3672], ["Si", 0.4988, 0.0006, 0.3659], ["Si", 0.597, 0.6977, 0.3666], ["Si", 0.7024, 0.4023, 0.3663], ["Si", 0.8018, 0.0991, 0.3658], ["Si", 0.8968, 0.7985, 0.367], ["Si", 0.0007, 0.4999, 0.3666], ["C", 0.15, 0.05, 0.3301], ["C", 0.45, 0.15, 0.3301], ["C", 0.35, 0.45, 0.3301], ["C", 0.65, 0.55, 0.3301], ["C", 0.55, 0.85, 0.3301], ["C", 0.85, 0.95, 0.3301], ["C", 0.75, 0.25, 0.3301], ["C", 0.05, 0.35, 0.3301], ["C", 0.95, 0.65, 0.3301], ["C", 0.25, 0.75, 0.3301], ["Si", 0.0, 0.0, 0.2935], ["Si", 0.3, 0.1, 0.2935], ["Si", 0.2, 0.4, 0.2935], ["Si", 0.5, 0.5, 0.2935], ["Si", 0.4, 0.8, 0.2935], ["Si", 0.7, 0.9, 0.2935], ["Si", 0.6, 0.2, 0.2935], ["Si", 0.9, 0.3, 0.2935], ["Si", 0.8, 0.6, 0.2935], ["Si", 0.1, 0.7, 0.2935], ["C", 0.25, 0.25, 0.2568], ["C", 0.35, 0.95, 0.2568], ["C", 0.45, 0.65, 0.2568], ["C", 0.55, 0.35, 0.2568], ["C", 0.65, 0.05, 0.2568], ["C", 0.75, 0.75, 0.2568], ["C", 0.85, 0.45, 0.2568], ["C", 0.95, 0.15, 0.2568], ["C", 0.05, 0.85, 0.2568], ["C", 0.15, 0.55, 0.2568], ["Si", 0.1, 0.2, 0.2201], ["Si", 0.2, 0.9, 0.2201], ["Si", 0.3, 0.6, 0.2201], ["Si", 0.4, 0.3, 0.2201], ["Si", 0.5, 1.0, 0.2201], ["Si", 0.6, 0.7, 0.2201], ["Si", 0.7, 0.4, 0.2201], ["Si", 0.8, 0.1, 0.2201], ["Si", 0.9, 0.8, 0.2201], ["Si", 1.0, 0.5, 0.2201], ["C", 0.15, 0.05, 0.1834], ["C", 0.45, 0.15, 0.1834], ["C", 0.35, 0.45, 0.1834], ["C", 0.65, 0.55, 0.1834], ["C", 0.55, 0.85, 0.1834], ["C", 0.85, 0.95, 0.1834], ["C", 0.75, 0.25, 0.1834], ["C", 0.05, 0.35, 0.1834], ["C", 0.95, 0.65, 0.1834], ["C", 0.25, 0.75, 0.1834], ["Si", 0.0, 0.0, 0.1467], ["Si", 0.3, 0.1, 0.1467], ["Si", 0.2, 0.4, 0.1467], ["Si", 0.5, 0.5, 0.1467], ["Si", 0.4, 0.8, 0.1467], ["Si", 0.7, 0.9, 0.1467], ["Si", 0.6, 0.2, 0.1467], ["Si", 0.9, 0.3, 0.1467], ["Si", 0.8, 0.6, 0.1467], ["Si", 0.1, 0.7, 0.1467], ["C", 0.25, 0.25, 0.11], ["C", 0.35, 0.95, 0.11], ["C", 0.45, 0.65, 0.11], ["C", 0.55, 0.35, 0.11], ["C", 0.65, 0.05, 0.11], ["C", 0.75, 0.75, 0.11], ["C", 0.85, 0.45, 0.11], ["C", 0.95, 0.15, 0.11], ["C", 0.05, 0.85, 0.11], ["C", 0.15, 0.55, 0.11], ["Si", 0.099, 0.2009, 0.0736], ["Si", 0.1999, 0.9004, 0.0737], ["Si", 0.301, 0.5991, 0.0731], ["Si", 0.4012, 0.2995, 0.0734], ["Si", 0.5003, 0.0011, 0.0729], ["Si", 0.6001, 0.6993, 0.0731], ["Si", 0.6998, 0.3998, 0.0729], ["Si", 0.7989, 0.102, 0.0729], ["Si", 0.9003, 0.8007, 0.0734], ["Si", 0.9999, 0.5009, 0.0735], ["C", 0.1493, 0.049, 0.0365], ["C", 0.4513, 0.1509, 0.0359], ["C", 0.3523, 0.4477, 0.0371], ["C", 0.6512, 0.5509, 0.0368], ["C", 0.5508, 0.8504, 0.0362], ["C", 0.85, 0.9508, 0.0359], ["C", 0.7487, 0.2496, 0.0355], ["C", 0.0484, 0.3506, 0.0373], ["C", 0.9514, 0.6526, 0.0367], ["C", 0.2502, 0.7534, 0.0367], ["Si", 0.9978, 0.0051, 0.0014], ["Si", 0.2999, 0.1039, 0.0016], ["Si", 0.1996, 0.3988, 0.0025], ["Si", 0.5056, 0.4914, 0.9998], ["Si", 0.4013, 0.8001, 0.0007], ["Si", 0.7001, 0.9002, 1.0], ["Si", 0.5987, 0.2042, 0.9969], ["Si", 0.8965, 0.3094, 0.0004], ["Si", 0.8025, 0.5988, 0.0006], ["Si", 0.1027, 0.6964, 0.0013], ["O", 0.4531, 0.5411, 0.8767], ["O", 0.489, 0.1658, 0.4657], ["La", 0.0281, 0.2312, 0.8896], ["O", 0.1113, 0.6921, 0.755], ["Ta", 0.9096, 0.1544, 0.7584], ["O", 0.028, 0.7777, 0.8387], ["Ta", 0.8052, 0.0034, 0.6456], ["O", 0.269, 0.3119, 0.6374], ["O", 0.8705, 0.3416, 0.7368], ["N", 0.7182, 0.1389, 0.773], ["O", 0.2431, 0.4102, 0.9014], ["N", 0.3494, 0.9547, 0.9698], ["La", 0.163, 0.9483, 0.7876], ["O", 0.6648, 0.591, 0.82], ["La", 0.4949, 0.9393, 0.5859], ["N", 0.2439, 0.7485, 0.4705], ["O", 0.7214, 0.8984, 0.6914], ["N", 0.186, 0.0496, 0.5804], ["Ta", 0.2046, 0.5028, 0.6334], ["N", 0.3333, 0.8061, 0.5519], ["O", 0.0406, 0.7913, 0.5453], ["Ta", 0.0448, 0.862, 0.8944], ["O", 0.939, 0.1477, 0.6521], ["La", 0.6812, 0.0727, 0.8551], ["O", 0.76, 0.2533, 0.466], ["O", 0.9457, 0.6461, 0.465], ["Ta", 0.5605, 0.6008, 0.6661], ["La", 0.1591, 0.0363, 0.662], ["O", 0.8191, 0.4689, 0.5804], ["N", 0.2688, 0.317, 0.8204], ["N", 0.1346, 0.1795, 0.7331], ["Ta", 0.5238, 0.7172, 0.8277], ["O", 0.7513, 0.7505, 0.9747], ["N", 0.4259, 0.1302, 0.8886], ["O", 0.7927, 0.2369, 0.8928], ["O", 0.5005, 0.6186, 0.7307], ["Ta", 0.4774, 0.2428, 0.6399], ["N", 0.6539, 0.5419, 0.4702], ["O", 0.2886, 0.0679, 0.4948], ["N", 0.345, 0.4588, 0.4741], ["N", 0.1677, 0.0065, 0.8797], ["O", 0.3486, 0.698, 0.7986], ["O", 0.9557, 0.1541, 0.9742], ["La", 0.7283, 0.4531, 0.8953], ["Ta", 0.3169, 0.6206, 0.5291], ["N", 0.029, 0.5505, 0.6521], ["O", 0.6509, 0.0471, 0.9737], ["O", 0.4101, 0.0518, 0.6554], ["O", 0.2417, 0.2476, 0.9761], ["O", 0.0461, 0.8521, 0.971], ["La", 0.8398, 0.3743, 0.6539], ["O", 0.7411, 0.5785, 0.6915], ["La", 0.8881, 0.6982, 0.5867], ["Ta", 0.3009, 0.6621, 0.7322], ["O", 0.6642, 0.1546, 0.6544], ["N", 0.1611, 0.5508, 0.9727], ["N", 0.551, 0.3515, 0.9665], ["O", 0.7499, 0.9439, 0.5895], ["N", 0.5691, 0.4247, 0.6401], ["O", 0.8167, 0.9405, 0.4653], ["O", 0.3612, 0.0837, 0.7799], ["La", 0.1252, 0.5457, 0.8239], ["O", 0.485, 0.5657, 0.5486], ["O", 0.9803, 0.1374, 0.8159], ["La", 0.2555, 0.2556, 0.548], ["N", 0.8515, 0.4548, 0.97], ["N", 0.4812, 0.2122, 0.5776], ["O", 0.2553, 0.4677, 0.7436], ["O", 0.2947, 0.8555, 0.7191], ["O", 0.9548, 0.4458, 0.859], ["O", 0.5404, 0.8513, 0.4651], ["Ta", 0.2907, 0.2627, 0.7561], ["N", 0.1974, 0.5175, 0.5693], ["O", 0.5948, 0.8605, 0.7955], ["La", 0.6483, 0.3858, 0.7649], ["O", 0.8807, 0.9583, 0.8961], ["O", 0.5743, 0.3196, 0.8384], ["Ta", 0.3121, 0.5895, 0.9249], ["La", 0.5354, 0.0107, 0.7306], ["O", 0.9632, 0.9681, 0.739], ["O", 0.0543, 0.3474, 0.4664], ["La", 0.6404, 0.3951, 0.5404], ["O", 0.0485, 0.0173, 0.4882], ["O", 0.462, 0.2658, 0.7196], ["O", 0.5875, 0.7337, 0.6236], ["O", 0.5039, 0.8415, 0.8794], ["O", 0.3346, 0.6222, 0.6647], ["N", 0.447, 0.6472, 0.9713], ["La", 0.9112, 0.7386, 0.7133], ["Ta", 0.3541, 0.9559, 0.9036], ["N", 0.2312, 0.7472, 0.9033], ["Ta", 0.1744, 0.9238, 0.5321], ["Ta", 0.3964, 0.3206, 0.8673], ["O", 0.9584, 0.8662, 0.6477]]}, "definitions": "The barrier for holes is the channel's valence edge less the insulator's, and that for electrons is the insulator's conduction edge less the channel's. By our own rule, the glass's valence edge passes over one filled level for every 20 anions, which in oxides usually puts it 0.2 to 0.7 eV under the highest, and with nitrogen can put it further. Its conduction edge passes over up to as many empty levels that are spread over fewer than ten atoms.", "run_times": ["r²SCAN and HSE06 on the channel's crystal in our DFT code (8 atoms): 9 s on 16 vCPUs (AMD EPYC).", "melt, quench and vibrations of the glass with PET-MAD, 6 runs (93 atoms): 2,244 to 2,349 s each on 4 vCPUs (AMD EPYC).", "r²SCAN relaxation of the glass in our DFT code, 6 runs (93 atoms): 164 to 508 s each on 16 vCPUs (AMD EPYC, Intel Xeon).", "levels of the glass in our DFT code, once with HSE06 and twice with dielectric-dependent PBE0, 6 runs (93 atoms): 208 to 1,402 s each on 16 vCPUs (AMD EPYC, Intel Xeon).", "melt and quench of the insulator on the channel with PET-MAD, 10 runs (224 atoms): 873 to 1,614 s each on 16 vCPUs (AMD EPYC).", "r²SCAN relaxation of the stack in our DFT code, 10 runs (224 atoms): 116 to 473 s each on 16 vCPUs (AMD EPYC, Intel Xeon)."]}